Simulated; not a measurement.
{"formula": "Ca2NiAs2", "space_group": "C2/m", "property": "orbital make-up of the electronic states", "method": {"name": "r²SCAN, with Löwdin's projections of the states", "program": "our DFT code", "known_error": "In our tests on 61 crystals, our DFT code and VASP agreed within 0.05 eV on a centre and 1 point on a share nine times in ten, but another choice of orbitals often changes a share by 10 to 60% of itself, and typically moves a centre by 0.1 eV, or by 0.3 for an early metal's d and 0.7 for a metal's p."}, "notes": ["Our DFT code projects the states on free atoms' orbitals, made orthogonal by Löwdin's method, and our own script averages over energy, so counts and shares are approximate.", "A shell's centre is the mean energy of the middle 80% of its filled states, over all its element's atoms, and its marks are the means around their 10% and 90% points. Its count includes its share of the bonds, so a formally empty shell has one too.", "Energies are from the Fermi level, and states are counted down to −12 eV, or −17 for As 4s and As 4p. A shell may have gaps between its marks, so its centre is a mean and needn't be a level. Weight in a distant band can pull a mark far out, and the centre too.", "Densities of states are of both spins, and are converged to about 5%, except beside narrow peaks and in dips. Those at the Fermi level are averaged over about 0.1 eV, so beside a steep edge they take in its tail.", "The rest of the states lies in shells that aren't named, such as most elements' outer s, or in no orbital, as between the atoms. Most metals' empty p shells aren't projected on, so their neighbours' counts and shares take in part of that weight.", "The empty d shell of Ca is projected on for the shares, and not for the counts.", "The d shell of Ca is wide enough to take in part of the neighbours' states, so its weight at the Fermi level can be too high."], "values": {"filled_shells": {"Ni 3d": {"electrons_per_atom": 9.0, "centre_eV": -1.69, "lower_mark_eV": -3.2, "upper_mark_eV": -0.6}, "As 4s": {"electrons_per_atom": 1.7, "centre_eV": -10.76, "lower_mark_eV": -12.6, "upper_mark_eV": -8.0}, "As 4p": {"electrons_per_atom": 4.4, "centre_eV": -2.74, "lower_mark_eV": -4.8, "upper_mark_eV": -0.6}}, "states_at_the_fermi_level_per_eV_per_atom": 0.43, "mean_states_per_eV_per_atom_in_ranges_from_the_fermi_level": {"−1.5 to 0 eV": 0.95, "−0.3 to 0 eV": 0.55, "0 to 0.3 eV": 0.3, "0 to 1.5 eV": 0.27}, "shares_at_the_fermi_level_percent": {"Ni 3d": 40, "As 4p": 37, "Ca 3d": 17, "As 4s": 1, "the rest": 5}, "states_at_the_fermi_level_per_eV_per_atom_of_its_element": {"Ca 3d": 0.19, "Ni 3d": 0.87, "As 4s": 0.01, "As 4p": 0.4}}, "structure": {"cell": {"a": 10.926, "b": 3.968, "c": 10.607, "beta": 110.46}, "sites": [["Ca", "4i", 0.0857, 0, 0.4], ["Ca", "4i", 0.308, 0, 0.8599], ["Ni", "4i", 0.4241, 0, 0.183], ["As", "4i", 0.046, 0, 0.9058], ["As", "4i", 0.3433, 0, 0.355]], "relaxed_in": "r²SCAN", "starting_structure": "a calculated one from the Alexandria database"}, "ground_state": {"method": "r²SCAN", "program": "our DFT code", "energy_above_hull_meV_per_atom": 50, "magnetic_order": "none"}, "notes_on_the_results": {"notes": ["Within 1.5 eV of the Fermi level the density of states, per eV and atom and averaged over about 0.1 eV, is highest (2.27) at the lower end of that range. Within 1.5 eV of the Fermi level it is lowest (0.11) at +0.75 eV."]}, "run_times": {"this_property": ["Our DFT code, r²SCAN single point with density of states, 2 runs (10 atoms, 10×10×10 k-mesh, 18×18×18 k-mesh for the density of states): 2.1 to 2.8 min each on 16 vCPUs (AMD EPYC).", "Of these, the runs added for the analysis of the shells (methods run: r²SCAN) used 34 vCPU-minutes.", "Of these, the runs added for the analysis of the Fermi level (methods run: r²SCAN) used 44 vCPU-minutes.", "A calculation may also rest on runs that weren't added for it."]}}